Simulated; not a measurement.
{"formula": "Cr2B3", "space_group": "Cmcm", "property": "phonon-limited electrical resistivity", "method": {"name": "An attempt at harmonic phonons and their coupling to each spin's electrons by linear response in PBEsol, without spin–orbit coupling", "program": "dft", "known_error": "It leaves out magnons and disorder of the spins, and in our tests it gave 0.24 to 0.79 times the measured resistivities of seven magnets that are ordered at 300 K, and Fe's current a polarisation of 21%, against 77% measured in a film (arXiv:2412.20531)."}, "notes": ["It's in PBEsol since the DFT code's linear response in r²SCAN doesn't take magnets.", "The remaining notes are on the crystal's structure and ground state.", "r²SCAN puts the magnetic metals Cr, Fe and Co too low in energy beside many of their compounds, so one that has been made can seem unstable, most of all where that element is among its competing phases.", "r²SCAN can give a metal moments that are too large, or that the real one lacks, and can choose the wrong order."], "caution": "The crystal's structure or ground state is in some doubt; see the notes after the results.", "values": {"resistivity_300K_microohm_cm": null}, "structure": {"cell": {"a": 3.012, "b": 18.014, "c": 2.935}, "sites": [["Cr", "4c", 0, 0.0731, 0.25], ["Cr", "4c", 0, 0.7964, 0.25], ["B", "4c", 0, 0.3813, 0.25], ["B", "4c", 0, 0.4762, 0.25], ["B", "4c", 0, 0.6722, 0.25]], "relaxed_in": "r²SCAN", "starting_structure": "a measured one from the Crystallography Open Database"}, "ground_state": {"method": "r²SCAN", "program": "dft", "energy_above_hull_meV_per_atom": 12, "magnetic_order": "antiferromagnetic"}, "notes_on_the_results": {"notes": ["No value is given. PBEsol loses its moments, so the response would be of another state than the ground state's. Either state may be the real one.", "The remaining notes are on the crystal's structure and ground state.", "In its magnetic order, a distortion strains the crystal by up to 0.2% and shifts atoms by up to 0.01 Å, which is averaged out in the structure that is given."]}, "run_times": {"this_property": ["PBEsol single point (20 atoms, 60 k-points, spin-polarised): 13 s on 4 vCPUs (AMD EPYC).", "PBEsol single point, 2 runs (20 atoms, 756 k-points): 11 s and 19 s (spin-polarised) on 16 vCPUs (AMD EPYC).", "PBEsol relaxation, 2 runs (20 atoms): 13 s (320 k-points, 5 steps) and 26 s (288 k-points, spin-polarised, 7 steps) on 16 vCPUs (AMD EPYC).", "Together these used 19 vCPU-minutes."]}}